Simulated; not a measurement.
{"title": "A matched pair for the selective deposition of HfO₂: Hf(OtBu)₄, with EtOH as the inhibitor, on Ru(0001) and on HfO₂", "precursor": "Hf(OtBu)₄ [tetrakis(tert-butoxo)hafnium]", "inhibitor": "EtOH [ethanol]", "co-reactant": "H₂O [water]", "series": ["Selective deposition: each precursor, after EtOH [ethanol], on two surfaces. The first is bare Ru(0001), and the second is amorphous HfO₂ with 6.7 OH per nm²", "Selective deposition: Hf(OtBu)₄ [tetrakis(tert-butoxo)hafnium], after each inhibitor, on two surfaces. The first is bare Ru(0001), and the second is amorphous HfO₂ with 6.7 OH per nm²"], "method": "Plane-wave PAW DFT, on periodic slabs. Learned potentials quenched any glass and proposed the poses and paths, and r²SCAN+rVV10 refined the lowest, so it gives the structures, bond lengths and charges. The other functionals' energies are single points on those structures, with hybrids only where the slab has a gap. A lower pose or path may exist, and only a few sorts of first reaction were searched. On a layer those were up to three sorts at what is left of the surface, and one attack on the inhibitor.", "known_errors": "Such calculations failed our test of whether they predict a measured selectivity. A kinetic rule, which we fixed beforehand, turned their energies into a call of growth on one surface, on the other, or with no selectivity. It was right for 22 of 50 published cases (44%), where always saying “no selectivity” is right for 25. Of the 25 selective cases it got 6 and had 3 backwards, and it called 9 of the other 25 selective. Where all the functionals agreed it was right for 19 of 38. On 24 further cases it got 11, as does that same guess. This tests the slabs, the energies and that rule together, and says nothing of any one energy's accuracy. The simpler comparisons of rates that are given here weren't tested themselves, and neither they nor the methods' agreement should be read as a forecast of whether or where a film grows. Each surface is one small, ideal patch, which is taken to stay as it is. A rate is that of the most reactive site that was found, however scarce, so a face with few such sites can seem as reactive as one with many. Steps, grain boundaries, dirt, later reactions, the precursor's decomposition in the gas and the growth of nuclei are left out, so a ratio of first steps' rates isn't a film's selectivity. This method's transition states missed our check against measurements: r²SCAN+rVV10 put 18 of 19, mostly of small molecules on silicon and metals, lower against the gas than experiments do, and was off by 0.38 eV on average (76% of their mean size, or 3.7 decades in a rate at 250 °C), and rev-vdW-DF2 by 0.30 eV (59%). A second check judged r²SCAN+rVV10's mean errors by pass marks that we fixed beforehand. Its measurements are mostly of small molecules, and its desorptions mostly of weakly bound ones, near 200 K. The 55 free-energy barriers to desorption from metals were 22% off, mostly too high, which passes, but is no better than guessing one value for all (rev-vdW-DF2 was 30% off, mostly too low, and misses). Without Au and Ag r²SCAN+rVV10's error is 32%, which would miss. The 31 on bare oxides and graphite were 18% off, which passes (rev-vdW-DF2 was 29% off, and misses). The 20 prefactors of desorption were 1.5 decades off, mostly too high, which only just passes, but is no better than guessing one value for all. The 16 free-energy barriers to a first reaction on metals were 26% off, mostly too low, which misses (rev-vdW-DF2 was 26% off, mostly too low, and misses). The 14 free-energy barriers to a layer's decomposition on metals were 51% off, mostly too high, which misses, and is no better than guessing one value for all (rev-vdW-DF2 was 50% off, and misses). The worst was four times too high, in a perfect layer that left its fragments no free site, and 3 more layers gave no value. The 10 chances that a precursor reacts at a collision were 4.2 decades off, too high in 8, which misses, and is no better than guessing one value for all (rev-vdW-DF2 was 4.0 decades off, too high in 8, and misses). About half of those references are our estimates from the dose that saturates a face, whereas the calculation is for its best site. The 12 chances that H₂ or CH₄ reacts at a collision with a metal were 1.6 decades off, too high in 12, which passes (rev-vdW-DF2 was 1.0 decades off, too high in 10, and passes). The 43 full layers' densities were 27% off, which misses. On metals the outcome was right for 42 of 43 molecules that react on heating, and 18 of 27 that leave whole, which misses. Another 5 of its slowest cases hadn't ended. No rate was checked for a precursor of Mo, Ru or Hf, on a native oxide, or for any precursor on a layer.", "definitions": "Energies are electronic ones, in eV, with no zero-point term. A binding energy, a top and a reaction energy count from the surface and the molecule apart, and are negative where they lie lower. A reaction's top is its highest saddle, or what stands in for one, and its products may lie higher still. Its barrier is that top above the whole molecule's bound state, as it's given. No barrier was searched between that state and the gas or a path's start, so the desorption barrier is taken as the binding's size. A reaction's values are those of the site where its path was followed, and its product may lie lower at another. A table of the fastest reaction's rates takes each method's own fastest at each temperature. But on a layer each reaction's way in from the gas was followed too, and gives the top where it's the harder step. A layer's loss counts from the intact layer, with any co-reactant apart. It's that of one of the better-held molecules, so a weaker one may go sooner, and the last ones later. A method that has no value for it is given r²SCAN+rVV10's in the fates. Those and the uptakes are a freshly dosed layer's, before any co-reactant. A star marks what is bound to the surface, and ·H a molecule or ligand that has taken up a hydrogen.", "rates": {"about": "Rates are by transition-state theory, from each named method's energies on r²SCAN+rVV10's structures, with a value for each temperature. The spread is the range of the methods' logarithms. rev-vdW-DF2 and optB88-vdW are close kin, so their agreement shows little. Gases are ideal, with their translation, rigid rotation, symmetry number and spin. Calculated vibrations are r²SCAN+rVV10's harmonic ones, of the whole molecule and of the surface's light atoms that it engages. A small imaginary one counts as real, and any under 50 cm⁻¹ is raised to that. Estimated vibrations come from a rule of ours, which turns a gas's rigid motions into soft vibrations and is fitted to calculated ones, so their prefactors are only typical ones. On 919 calculated states, most of them outside that fit, it misses the free energy's thermal part by 12% on average (about 13-fold in a rate at 280 °C), and by far more with bulky ligands, so it's shifted to match a like calculated state where there is one. For a bulky precursor that is bonded or reacting on an insulator's layer, that shift instead comes from fits of ours to how tightly its structure is held, made on about 4,000 calculated states. With each face left out in turn, they miss those states' thermal part by 5% on average (about threefold in a rate at 250 °C). They're less sure in the most crowded states, and at a top that is no saddle. On a conductor's layer the same fits are used, and are less sure, since they were made on insulators. They're corrected there by half of their mean miss on the clean face, for that precursor or else for others. Every site is taken to cover 0.2 nm², to match the calculated one, to ignore its neighbours and to trap each molecule that strikes it while it's empty. Desorption follows from that by detailed balance. “At once” marks a constant over kT/h, about 10¹³ s⁻¹, where this theory fails and no spread is given. A reaction's rate is how fast an unreacted site is converted for good, if that were its only reaction. A product can fall back until its by-product leaves, or until a further step uses it up, which is assumed to take a second. Only the time that a site spends unreacted is counted, so a rate can exceed that step's. A layer's group that leaves as a molecule counts as lost only once it's in the gas. An H atom that splits off an arriving molecule on a metal is assumed not to return. The rate includes the wait for a molecule, so it can't exceed the collisions, and methods that all reach that limit may still differ on the barrier. Tunnelling, other conformers and a weakly bound molecule's free gliding are left out, so the spread isn't the whole error. These are single steps on an ideal face, and not rates of growth.", "celsius": [150, 250, 350], "pressures_Pa": {"precursor": 10, "inhibitor": 100, "co-reactant": 100}}, "surfaces": {"Ru(0001)": {"is": "bare Ru(0001)", "work_function_eV": {"r²SCAN+rVV10": 5.14}}, "HfO₂": {"is": "amorphous HfO₂ with 6.7 OH per nm²", "note": "This is one patch of 1.2 nm² of one glass, whose sites differ from each other and from other patches'.", "slab's_band_edges_from_the_vacuum_eV": {"r²SCAN+rVV10": {"highest_filled": -5.68, "lowest_empty": -1.39}, "HSE06-D3(BJ)": {"highest_filled": -6.37, "lowest_empty": -1.07}}}}, "precursor_on_the_clean_surfaces": {"Ru(0001)": {"whole_molecule": {"held_by": "4 bonds between its Hf and the face's Ru and 2 bonds between its O and the face's Ru", "shortest_distances_Å": {"its Hf to the face's Ru": 2.95, "its O to the face's Ru": 2.15}, "its_most_stretched_bond": "Hf–O, by 13%", "bader_charge_of_the_bound_molecule_e": -0.07, "binding_energy_eV": {"r²SCAN+rVV10": -2.9, "rev-vdW-DF2": -2.1, "optB88-vdW": -2.38, "spread": "0.80 eV (28%)"}, "vibrations": "calculated", "desorption": {"log10_prefactor_per_second_at_250_C": 22.7, "log10_rate_constant_per_second": {"r²SCAN+rVV10": [-12.5, -5.8, -1.2], "rev-vdW-DF2": [-3.0, 2.0], "optB88-vdW": [-6.2, -0.7, 3.0]}}}, "fastest_reaction_by_r²SCAN+rVV10_at_250_C": {"equation": "Hf(OtBu)₄ → C₁₆H₃₅HfO₄* + H*, by C–H scission", "sort": "scission of one of its C–H bonds", "lengths_at_its_top_Å": {"C–H, parting": 1.55}, "bader_charge_of_the_gas's_atoms_at_its_end_e": -0.62, "reaction_energy_eV": {"r²SCAN+rVV10": -3.14, "rev-vdW-DF2": -2.28, "optB88-vdW": -2.42, "spread": "0.86 eV (27%)"}, "vibrations": "calculated and estimated", "log10_prefactor_per_second_at_250_C": 13.2}, "other_reactions": [{"equation": "Hf(OtBu)₄ → Hf(OtBu)₃* + OtBu*", "doubts": ["Some of these results are doubtful; see the notes after them."], "r²SCAN+rVV10": {"reaction_energy_eV": -3.35}, "notes_on_the_results": {"doubts": ["Another proposed path, which might be lower, came to nothing in DFT.", "Its saddle is very loose, or another motion's.", "On its path the molecule comes near its periodic image, so the values include that contact.", "Its reaction energy is that of a lower form of the product, to which no way was calculated."]}}]}, "HfO₂": {"cell": "2.39 nm², 210 atoms before the gas, 1×1 k-points and 540 eV", "whole_molecule": {"held_by": "2 bonds between its Hf and the face's O, 1 bond between its O and the face's Hf and 3 hydrogen bonds between its O and the face's H", "shortest_distances_Å": {"its Hf to the face's O": 2.16, "its O to the face's Hf": 2.27, "its O to the face's H": 1.61}, "its_most_stretched_bond": "Hf–O, by 17%", "bader_charge_of_the_bound_molecule_e": 0.02, "binding_energy_eV": {"r²SCAN+rVV10": -2.5, "rev-vdW-DF2": -1.85, "optB88-vdW": -2.44, "HSE06-D3(BJ)": -2.52, "ωB97M-V": -2.71, "spread": "0.86 eV (34%)"}, "vibrations": "calculated", "desorption": {"log10_prefactor_per_second_at_250_C": 25.4, "log10_rate_constant_per_second": {"r²SCAN+rVV10": [-3.1, 2.4, 6.1], "rev-vdW-DF2": [4.8, 8.7, 11.4], "optB88-vdW": [-2.4, 3.0, 6.5], "HSE06-D3(BJ)": [-3.2, 2.3, 6.0], "ωB97M-V": [-5.5, 0.4, 4.4], "spread": [10.3, 8.3, 7.0]}}}, "fastest_reaction_by_r²SCAN+rVV10_at_250_C": {"equation": "O–H* + Hf(OtBu)₄ → O–Hf(OtBu)₃* + tBuOH", "sort": "exchange of its OtBu with the face's O–H", "lengths_at_its_top_Å": {"O–H, parting": 1.21, "H–O, forming": 1.22, "Hf–O, forming": 2.18}, "reaction_energy_with_the_by_product_in_the_gas_eV": {"r²SCAN+rVV10": -1.41, "rev-vdW-DF2": -1.07, "optB88-vdW": -1.36, "HSE06-D3(BJ)": -1.52, "ωB97M-V": -1.38, "spread": "0.45 eV (32%)"}, "desorption_barrier_of_the_by_product_eV": {"r²SCAN+rVV10": 0.82, "rev-vdW-DF2": 0.6, "optB88-vdW": 0.87, "HSE06-D3(BJ)": 0.81, "ωB97M-V": 0.93, "spread": "0.33 eV (40%)"}, "vibrations": "calculated", "log10_prefactor_per_second_at_250_C": 13.3, "notes_on_the_results": {"doubts": ["A neighbouring proton served, and at the path's end its group hasn't got the reacting group's own in return."]}}, "other_reactions": [{"equation": "Hf(OtBu)₄ → Hf(OtBu)₃* + OtBu*", "doubts": ["Its top is the highest structure on the lowest way through all that DFT's search calculated, and may be no true saddle.", "Some of these results are doubtful; see the notes after them."], "r²SCAN+rVV10": {"reaction_energy_eV": -1.97}, "notes_on_the_results": {"doubts": ["At 250 °C its product mostly falls back.", "Its reaction energy is that of a lower form of the product, to which no way was calculated."]}}]}}, "inhibitor_on_the_clean_surfaces": {"Ru(0001)": {"cell": "1.01 nm², 64 atoms before the gas, 3×3 k-points and 540 eV", "whole_molecule": {"held_by": "1 bond between its O and the face's Ru", "shortest_distances_Å": {"its O to the face's Ru": 2.25}, "bader_charge_of_the_bound_molecule_e": 0.02, "binding_energy_eV": {"r²SCAN+rVV10": -1.01, "rev-vdW-DF2": -0.82, "optB88-vdW": -0.85, "spread": "0.19 eV (19%)"}, "vibrations": "calculated", "desorption": {"log10_prefactor_per_second_at_250_C": 16.4, "log10_rate_constant_per_second": {"r²SCAN+rVV10": [5.4, 7.5, 8.9], "rev-vdW-DF2": [7.6, 9.3, 10.5], "optB88-vdW": [7.2, 9.0, 10.2], "spread": [2.2, 1.8, 1.6]}}}, "fastest_reaction_by_r²SCAN+rVV10_at_250_C": {"equation": "EtOH → C₂H₅O* + H*, by C–H scission", "doubts": ["Some of these results are doubtful; see the notes after them."], "sort": "scission of one of its C–H bonds", "lengths_at_its_top_Å": {"C–H, parting": 1.52}, "bader_charge_of_the_gas's_atoms_at_its_end_e": -0.55, "reaction_energy_eV": {"r²SCAN+rVV10": -1.32, "rev-vdW-DF2": -1.01, "optB88-vdW": -0.89, "spread": "0.43 eV (33%)"}, "vibrations": "calculated", "log10_prefactor_per_second_at_250_C": 12.0, "notes_on_the_results": {"doubts": ["By r²SCAN+rVV10 at 250 °C its H could return within a second, so its rate holds only if that H is carried off."]}}, "other_reactions": [{"equation": "EtOH → OEt* + H*, by O–H scission", "r²SCAN+rVV10": {"reaction_energy_eV": -1.74}}]}, "HfO₂": {"cell": "1.19 nm², 105 atoms before the gas, 1×1 k-points and 540 eV", "whole_molecule": {"held_by": "1 bond between its O and the face's Hf and 1 hydrogen bond between its H and the face's O", "shortest_distances_Å": {"its O to the face's Hf": 2.28, "its H to the face's O": 1.73}, "its_most_stretched_bond": "O–H, by 4%", "bader_charge_of_the_bound_molecule_e": 0.01, "binding_energy_eV": {"r²SCAN+rVV10": -1.2, "rev-vdW-DF2": -1.04, "optB88-vdW": -1.2, "HSE06-D3(BJ)": -1.16, "ωB97M-V": -1.21, "spread": "0.17 eV (14%)"}, "vibrations": "calculated", "desorption": {"log10_prefactor_per_second_at_250_C": 17.5, "log10_rate_constant_per_second": {"r²SCAN+rVV10": [4.4, 7.0, 8.6], "rev-vdW-DF2": [6.4, 8.5, 10.0], "optB88-vdW": [4.5, 7.0, 8.7], "HSE06-D3(BJ)": [4.9, 7.3, 9.0], "ωB97M-V": [4.4, 6.9, 8.6], "spread": [2.0, 1.6, 1.4]}}}, "fastest_reaction_by_r²SCAN+rVV10_at_250_C": {"equation": "OH* + EtOH → OEt* + H₂O", "sort": "condensation of its O–H with the face's O–H group", "lengths_at_its_top_Å": {"O–H, parting": 1.18, "H–O, forming": 1.24, "Hf–O, forming": 2.22}, "reaction_energy_with_the_by_product_in_the_gas_eV": {"r²SCAN+rVV10": -0.07, "rev-vdW-DF2": -0.04, "optB88-vdW": -0.09, "HSE06-D3(BJ)": -0.12, "ωB97M-V": -0.05, "spread": "0.08 eV"}, "desorption_barrier_of_the_by_product_eV": {"r²SCAN+rVV10": 0.97, "rev-vdW-DF2": 0.82, "optB88-vdW": 0.91, "HSE06-D3(BJ)": 0.85, "ωB97M-V": 0.98, "spread": "0.16 eV (16%)"}, "vibrations": "calculated", "log10_prefactor_per_second_at_250_C": 13.0}, "other_reactions": [{"equation": "EtOH → OEt* + H*, by O–H scission", "r²SCAN+rVV10": {"reaction_energy_eV": -1.04}, "notes_on_the_results": {"doubts": ["At 250 °C its product mostly falls back."]}}]}}, "inhibitor_layers": {"Ru(0001)": {"form": "a layer of C₂H₅O from EtOH, held by O–Ru bonds (EtOH → C₂H₅O* + ½ H₂)", "molecules_in_the_cell": 9, "molecules_per_nm2": 5.7, "height_Å": 4.6, "bonds_to_the_face": {"O–Ru": {"for_each_molecule": 2.6, "mean_Å": 2.17}}, "share_of_the_face_hidden_from_above": 0.93, "widest_opening_from_above_Å": 1.1, "widest_opening_with_one_missing_Å": 1.6, "energy_of_adding_the_first_eV": {"r²SCAN+rVV10": -1.15, "rev-vdW-DF2": -1.01, "optB88-vdW": -1.08, "spread": "0.14 eV (12%)"}, "loss_by_heat": {"equation": "C₂H₅O* → C₂H₄O + H*", "doubts": ["Some of these results are doubtful; see the notes after them."], "note": "In r²SCAN+rVV10 its top is crossed far faster than this, and the rate is set by the escape of what leaves.", "reaction_energy_with_the_by_product_adsorbed_eV": {"r²SCAN+rVV10": -0.02, "rev-vdW-DF2": -0.02, "optB88-vdW": 0.07, "spread": "0.09 eV"}, "reaction_energy_with_the_by_product_in_the_gas_eV": {"r²SCAN+rVV10": 1.34, "rev-vdW-DF2": 1.13, "optB88-vdW": 1.29, "spread": "0.21 eV (16%)"}, "vibrations": "calculated", "log10_rate_per_molecule_per_second": {"r²SCAN+rVV10": [3.2, 6.1, 8.0], "rev-vdW-DF2": [5.7, 8.0, 9.2], "optB88-vdW": [4.8, 7.2, 8.6], "spread": [2.5, 1.9, 1.2]}, "notes_on_the_results": {"doubts": ["The layer is crowded, in that its weakest molecule gains 0.6 eV less than a lone one in r²SCAN+rVV10. Any one molecule's loss can relieve that, so a fast loss may only thin the layer."]}}, "loss_by_H₂O": {"equation": "C₂H₅O* + H₂O → EtOH + OH*", "doubts": ["Some of these results are doubtful; see the notes after them."], "note": "In r²SCAN+rVV10 its top is crossed far faster than this, and the rate is set by the escape of what leaves.", "reaction_energy_with_the_by_product_adsorbed_eV": {"r²SCAN+rVV10": -0.52, "rev-vdW-DF2": -0.3, "optB88-vdW": -0.34, "spread": "0.22 eV (42%)"}, "reaction_energy_with_the_by_product_in_the_gas_eV": {"r²SCAN+rVV10": 0.42, "rev-vdW-DF2": 0.35, "optB88-vdW": 0.4, "spread": "0.07 eV (17%)"}, "vibrations": "calculated", "log10_rate_per_molecule_per_second": {"r²SCAN+rVV10": [1.8, 2.8, 3.4], "rev-vdW-DF2": [2.7, 3.3, 3.3], "optB88-vdW": [2.1, 3.0, 3.3], "spread": [0.9, 0.5, 0.1]}, "notes_on_the_results": {"doubts": ["This is of H₂O's binding. The face has rearranged under the bound molecule, in that 2 of its Ru–O bonds parted. The binding includes that, and no barrier to it was searched for.", "The layer is crowded, in that its weakest molecule gains 0.6 eV less than a lone one in r²SCAN+rVV10. Any one molecule's loss can relieve that, so a fast loss may only thin the layer."]}}}, "HfO₂": {"form": "a layer of C₂H₅O from EtOH, held by O–Hf bonds, in place of some of the face's OH (EtOH + OH* → C₂H₅O* + H₂O)", "molecules_in_the_cell": 7, "molecules_per_nm2": 5.9, "height_Å": 2.4, "bonds_to_the_face": {"O–Hf": {"for_each_molecule": 1.7, "mean_Å": 2.14}}, "share_of_the_face_hidden_from_above": 0.85, "widest_opening_from_above_Å": 3.0, "widest_opening_with_one_missing_Å": 3.3, "face's_protons_left_in_the_cell": {"O–H": 1}, "energy_of_adding_the_first_eV": {"r²SCAN+rVV10": -0.16, "rev-vdW-DF2": -0.15, "optB88-vdW": -0.19, "HSE06-D3(BJ)": -0.18, "ωB97M-V": -0.16, "spread": "0.04 eV (25%)"}, "loss_by_heat": {"equation": "C₂H₅O* + H* → EtOH", "reaction_energy_with_the_by_product_in_the_gas_eV": {"r²SCAN+rVV10": 1.13, "rev-vdW-DF2": 0.88, "optB88-vdW": 1.02, "HSE06-D3(BJ)": 1.08, "ωB97M-V": 1.12, "spread": "0.25 eV (22%)"}, "vibrations": "calculated", "log10_rate_per_molecule_per_second": {"r²SCAN+rVV10": [5.6, 8.0, 9.4], "rev-vdW-DF2": [8.4, 9.7, 10.4], "optB88-vdW": [6.9, 8.9, 10.0], "HSE06-D3(BJ)": [6.2, 8.4, 9.5], "ωB97M-V": [5.7, 7.9, 9.1], "spread": [2.8, 1.8, 1.3]}, "notes_on_the_results": {"doubts": ["The step C₂H₅O* + H* → EtOH uses up a cell's 1 remaining acidic H, so by itself it can take at most 1 of its 7 molecules, and only thins the layer."]}}, "loss_by_H₂O": {"equation": "C₂H₅O* + H₂O → EtOH + OH*", "reaction_energy_with_the_by_product_in_the_gas_eV": {"r²SCAN+rVV10": 0.16, "rev-vdW-DF2": 0.16, "optB88-vdW": 0.26, "HSE06-D3(BJ)": 0.21, "ωB97M-V": 0.21, "spread": "0.10 eV (62%)"}, "vibrations": "calculated", "log10_rate_per_molecule_per_second": {"r²SCAN+rVV10": [3.8, 5.2, 5.0], "rev-vdW-DF2": [4.8, 4.5, 4.1], "optB88-vdW": [3.3, 4.5, 4.5], "HSE06-D3(BJ)": [4.3, 4.2, 3.9], "ωB97M-V": [3.2, 4.5]}}}}, "precursor_on_a_full_layer": {"Ru(0001)": {"note": "These take the layer as given, though r²SCAN+rVV10 doesn't show it to stay at 150 or 250 or 350 °C.", "whole_molecule": {"held_by": "no bond or hydrogen bond, going by distances", "shortest_distances_Å": {"its H to an inhibitor's H": 2.15}, "height_of_its_Hf_above_the_undisturbed_layer's_highest_heavy_atom_Å": 3.5, "bader_charge_of_the_bound_molecule_e": 0.01, "binding_energy_eV": {"r²SCAN+rVV10": -0.87, "rev-vdW-DF2": -0.73, "optB88-vdW": -1.15, "spread": "0.42 eV (48%)"}, "vibrations": "estimated", "desorption": {"log10_rate_constant_per_second": {"r²SCAN+rVV10": [11.8, "at once", "at once"], "rev-vdW-DF2": ["at once", "at once", "at once"], "optB88-vdW": [8.5, 10.9, 12.5]}}}, "fastest_reaction_by_r²SCAN+rVV10_at_250_C": {"equation": "Hf(OtBu)₄ → C₁₆H₃₅HfO₄* + H*, by C–H scission", "doubts": ["Some of these results are doubtful; see the notes after them."], "sort": "scission of one of its C–H bonds", "lengths_at_its_top_Å": {"C–H, parting": 1.53}, "reaction_energy_eV": {"r²SCAN+rVV10": 0.65, "rev-vdW-DF2": 1.09, "optB88-vdW": 0.7, "spread": "0.44 eV (68%)"}, "vibrations": "estimated", "log10_prefactor_per_second_at_250_C": 11.3, "notes_on_the_results": {"doubts": ["By r²SCAN+rVV10 at 250 °C its H could return within a second, so its rate holds only if that H is carried off.", "The search moved inhibitors by up to 3.2 Å across the face, and the energies include that. No barrier to those moves was calculated, so the layer may block more than this shows."]}}}, "HfO₂": {"note": "These take the layer as given, though r²SCAN+rVV10 doesn't show it to stay at 150 or 250 or 350 °C.", "cell": "1.19 nm², with 147 atoms in the slab and its layer, 1×1 k-points and a cutoff of 540 eV", "doubts": ["Some of these results are doubtful; see the notes after them."], "not_searched": ["The clean face's reaction Hf(OtBu)₄ → Hf(OtBu)₃* + OtBu* wasn't searched here."], "whole_molecule": {"held_by": "no bond or hydrogen bond, going by distances", "shortest_distances_Å": {"its Hf to an inhibitor's H": 3.24}, "height_of_its_Hf_above_the_undisturbed_layer's_highest_heavy_atom_Å": 1.9, "bader_charge_of_the_bound_molecule_e": 0.01, "binding_energy_eV": {"r²SCAN+rVV10": -0.98, "rev-vdW-DF2": -0.92, "optB88-vdW": -1.45, "HSE06-D3(BJ)": -1.1, "ωB97M-V": -1.14, "spread": "0.53 eV (54%)"}, "vibrations": "estimated", "desorption": {"log10_prefactor_per_second_at_250_C": 20.8, "log10_rate_constant_per_second": {"r²SCAN+rVV10": [10.4, 12.5, "at once"], "rev-vdW-DF2": [11.2, "at once", "at once"], "optB88-vdW": [4.8, 7.9, 10.0], "HSE06-D3(BJ)": [9.1, 11.4, 12.9], "ωB97M-V": [8.6, 10.9, 12.5], "spread": [6.4, null, null]}}}, "notes_on_the_results": {"doubts": ["The bound precursor comes within 2.6 Å of its periodic image, so its energy includes that contact."]}}}, "precursor_on_a_layer_with_one_molecule_missing": {"Ru(0001)": {"note": "These take the layer as given, though r²SCAN+rVV10 doesn't show it to stay at 150 or 250 or 350 °C.", "whole_molecule": {"held_by": "no bond or hydrogen bond, going by distances", "shortest_distances_Å": {"its H to an inhibitor's H": 2.2}, "height_of_its_Hf_above_the_undisturbed_layer's_highest_heavy_atom_Å": 3.5, "bader_charge_of_the_bound_molecule_e": 0.01, "binding_energy_eV": {"r²SCAN+rVV10": -0.91, "rev-vdW-DF2": -0.75, "optB88-vdW": -1.18, "spread": "0.43 eV (47%)"}, "vibrations": "estimated", "desorption": {"log10_rate_constant_per_second": {"r²SCAN+rVV10": [11.4, "at once", "at once"], "rev-vdW-DF2": ["at once", "at once", "at once"], "optB88-vdW": [8.1, 10.6, 12.2]}}}, "fastest_reaction_by_r²SCAN+rVV10_at_250_C": {"doubts": ["Some of these results are doubtful; see the notes after them."], "sort": "scission of one of its C–H bonds", "lengths_at_its_top_Å": {"C–H, parting": 1.57}, "reaction_energy_eV": {"r²SCAN+rVV10": -0.49, "rev-vdW-DF2": -0.02, "optB88-vdW": -0.5, "spread": "0.48 eV (98%)"}, "vibrations": "estimated", "log10_prefactor_per_second_at_250_C": 11.8, "notes_on_the_results": {"doubts": ["By r²SCAN+rVV10 at 250 °C its H could return within a second, so its rate holds only if that H is carried off.", "Its saddle wasn't followed down to the reactants and the products.", "The search moved inhibitors by up to 2.9 Å across the face, and the energies include that. No barrier to those moves was calculated, so the layer may block more than this shows."]}}, "other_reactions": [{"doubts": ["Some of these results are doubtful; see the notes after them."], "r²SCAN+rVV10": {"reaction_energy_with_the_by_product_in_the_gas_eV": -0.01}, "notes_on_the_results": {"doubts": ["Its saddle wasn't followed down to the reactants and the products.", "The surface without what leaves was built afresh from the undisturbed layer, which gave a lower form than the search's own. No path to that form was searched."]}}]}}, "comparison": {"about": "These are calculated steps on ideal slabs, and no forecast of whether or where a film grows, even where the methods agree. A rule that we built on such steps called 22 of 50 published cases of selective deposition rightly (44%), where always saying “no selectivity” gets 25. What follows comes from the same states as the rates above. The precursor's uptake is how often an empty site gains it for at least a second. Where the bound molecule stays that long, every collision is assumed to count, less any that a calculated saddle before that state turns back. Otherwise it's the collisions times the chance of its likeliest reaction that leaves its central atom there. It has a range where a product can fall back or carry that atom off, or where the whole molecule, if it ignored its neighbours, would fill most sites but leaves within a second, as the further step that uses that state up takes a second or no time. Where r²SCAN+rVV10 has a by-product leave within that second, its calculated exit is the further step, and gives no range. By our own criterion the inhibitor stays where a lone molecule takes the layer's form within 100 s at 100 Pa, and then can't return to the gas within a second. A form that loses an H to a metal, or an acidic one to a bare metallic nitride's N or a metal's adsorbed O (whose hop to the metal is assumed), stays instead unless it's over 0.2 eV uphill in free energy, with that H adsorbed or gone as H₂ at 0.1 Pa, and always where we lack the H's energy. The layer is then taken to be complete, unless heat removes one of its molecules, or takes one over the top of a scission on a metal (other than a β hydrogen's), within a second, which may only thin it, and the precursor then has no rate. Nor has it where a form that wouldn't last crosses such a top, or loses one of two fragments other than H, sooner than it returns to the gas. Otherwise, where no form stays the surface is taken to be clean, though a few molecules may still break there, and where only another form does, whose layer wasn't calculated, the precursor has no rate. A layer is full by our own cut-off on what a further molecule gains, and a missing molecule's site is as it was before the inhibitor came. Further bonds, cross-links and reactions of a molecule's leftover ligands are left out, and only a few sorts of loss were searched. A form that has given off a by-product is assumed not to return, though on a hydroxylated oxide it might, by taking a neighbouring OH's proton.", "the_inhibitor's_fate": {"Ru(0001)": {"r²SCAN+rVV10": ["thins or decomposes", "thins or decomposes", "thins or decomposes"], "rev-vdW-DF2": ["thins or decomposes", "thins or decomposes", "thins or decomposes"], "optB88-vdW": ["thins or decomposes", "thins or decomposes", "thins or decomposes"]}, "HfO₂": {"r²SCAN+rVV10": ["is thinned by heat", "is thinned by heat", "is thinned by heat"], "rev-vdW-DF2": ["is thinned by heat", "is thinned by heat", "is thinned by heat"], "optB88-vdW": ["is thinned by heat", "is thinned by heat", "is thinned by heat"], "HSE06-D3(BJ)": ["is thinned by heat", "is thinned by heat", "is thinned by heat"], "ωB97M-V": ["is thinned by heat", "is thinned by heat", "is thinned by heat"]}}, "log10_of_the_precursor's_uptake_on_Ru(0001)_over_that_on_HfO₂": {"without the inhibitor": {"r²SCAN+rVV10": [0.0, 0.0, 0.0], "rev-vdW-DF2": [0.0, 0.0, 0.3], "optB88-vdW": [0.0, 0.0, 0.0], "spread": [0.0, 0.0, 0.3]}}, "at_250_C": {"the inhibitor": "By r²SCAN+rVV10, on Ru(0001) the inhibitor thins or decomposes, and on HfO₂ it is thinned by heat. On Ru(0001) the layer's form lasts only if the H that it loses is carried off. On Ru(0001) heat removes a better-held molecule of the layer in about 10^-6 s (C₂H₅O* → C₂H₄O + H*, +1.3 eV). What that leaves can differ from the calculated gap. On Ru(0001) H₂O removes a better-held molecule of the layer in about 10^-3 s (C₂H₅O* + H₂O → EtOH + OH*, +0.4 eV), which may only thin it, as it's crowded. What that leaves can differ from the calculated gap. On HfO₂ heat removes a better-held molecule of the layer in about 10^-8 s (C₂H₅O* + H* → EtOH, +1.1 eV), but that uses up the acidic H, and so only thins it. What that leaves can differ from the calculated gap. On HfO₂ H₂O removes a better-held molecule of the layer in about 10^-5 s (C₂H₅O* + H₂O → EtOH + OH*, +0.2 eV). What that leaves can differ from the calculated gap.", "without the inhibitor": "By r²SCAN+rVV10, on Ru(0001) the precursor binds by 2.9 eV and stays, and is assumed to be taken up at every collision, which is an upper limit, as any barrier on its way in is left out. On HfO₂ the precursor is taken up by reacting (O–H* + Hf(OtBu)₄ → O–Hf(OtBu)₃* + tBuOH), at about 10^4 s⁻¹. Its calculated uptake is within tenfold on the two by all 3 methods. It's over 1 s⁻¹ on both by all 3 methods."}}, "run_times": {"about": "Measured hours of all the calculations that this pair draws on, most of which other records share. A card is a GPU.", "programs": ["dft", "dft", "PET-MAD-S 1.6.0", "dft-python", "simple-dftd3 1.7"], "r²SCAN+rVV10": {"core_hours": 4570.91}, "rev-vdW-DF2": {"core_hours": 350.03}, "optB88-vdW": {"core_hours": 342.17}, "HSE06-D3(BJ)": {"core_hours": 67.84, "card_hours": 0.32}, "ωB97M-V": {"core_hours": 226.38, "card_hours": 0.86}, "searches, and other runs": {"core_hours": 1413.49, "card_hours": 0.38}}}